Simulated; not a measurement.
{"formula": "NiCu2Zn3", "space_group": "P4/mmm", "property": "relaxed structure and formation energy", "method": {"name": "r²SCAN", "program": "dft", "known_error": "On magnetic metals in our tests, it missed measured formation enthalpies by 0.08 eV per atom and volumes by 2% on average. Its competing phases and elements may have used any of our builds. Put on one zero, their energies agreed within 0.13 meV per atom in nine of ten, but about one magnetic run in fifty ended in another state."}, "notes": ["A learned potential took the relaxation's first steps, and DFT finished it. No distortion of lower symmetry was looked for, except any that an order of spins or orbitals brings, so the crystal may be unstable against one.", "The hull is built from a list of measured and predicted phases of these elements, in the same method. Most of those were relaxed by a learned potential and then loosely by DFT, which in a few left the potential's cell as it was.", "In our tests the cohesive energies of 22 transition metals missed by 0.4 eV per atom on average, and a compound carries its elements' errors in proportion.", "The states at the Fermi level are averaged over about 0.1 eV.", "A label such as Zn1 counts that element's sites, in the structure's order.", "The formation energy is relative to ferromagnetic fcc Ni, fcc Cu and hcp Zn."], "caution": "Some of these results are doubtful; see the notes after them.", "structure": {"cell": {"a": 2.7, "c": 10.012}, "sites": [["Ni", "1a", 0, 0, 0], ["Cu", "2g", 0, 0, 0.3296], ["Zn", "1d", 0.5, 0.5, 0.5], ["Zn", "2h", 0.5, 0.5, 0.1585]], "relaxed_in": "r²SCAN", "before_relaxation": {"source": "a calculated one from the Alexandria database", "space_group": "P4/mmm", "cell": {"a": 2.764, "c": 10.018}, "sites": [["Ni", "1a", 0, 0, 0], ["Cu", "2g", 0, 0, 0.3293], ["Zn", "1d", 0.5, 0.5, 0.5], ["Zn", "2h", 0.5, 0.5, 0.1583]]}}, "values": {"formation_energy_eV_per_atom": -0.15, "energy_above_hull_meV_per_atom": 7, "cohesive_energy_eV_per_atom": 2.96, "band_gap_eV": 0.0, "states_at_fermi_level_per_eV_per_atom": 0.33, "unenhanced_sommerfeld_coefficient_mJ_per_K2_per_mol_of_atoms": 0.78, "density_g_per_cm3": 8.69, "volume_Å3_per_atom": 12.16, "magnetic_order": "ferromagnetic", "kind_of_order_is_decided_in_this_method": false, "net_moment_μB_per_formula_unit": 0.12, "dimensions_of_bonding": 3, "is_polar": false, "nearest_neighbours_Å": {"Ni–Zn": 2.48, "Cu–Zn": 2.56}, "neighbours": {"Ni": "8 Zn at 2.48 Å and 4 Ni at 2.70 Å [cuboctahedron]", "Cu": "8 Zn at 2.56 Å and 4 Cu at 2.70 Å [cuboctahedron]", "Zn1": "8 Cu at 2.56 Å and 4 Zn at 2.70 Å [cuboctahedron]", "Zn2": "4 Ni at 2.48 Å, 4 Cu at 2.56 Å and 4 Zn at 2.70 Å [cuboctahedron]"}, "shortest_distances_of_other_pairs_Å": {"Ni–Cu": 3.3}, "lowest_mixture_of_other_formulas": [{"formula": "Cu5Zn8", "space_group": "I-43m", "share_of_atoms": 0.456, "formation_energy_eV_per_atom": -0.126, "structure_is_from": "the Materials Project"}, {"formula": "NiZn", "space_group": "P4/mmm", "share_of_atoms": 0.333, "formation_energy_eV_per_atom": -0.254, "structure_is_from": "the Materials Project"}, {"formula": "Cu3Zn", "space_group": "Pm-3m", "share_of_atoms": 0.21, "formation_energy_eV_per_atom": -0.076, "structure_is_by_analogy": true}], "energy_above_that_mixture_meV_per_atom": 7}, "notes_on_the_results": {"notes": ["Another structure of this formula, one from Alexandria in space group P-3m1, lies 2 meV per atom above the crystal, which counts as a tie, and has nearly the same volume.", "The magnetic order is undecided, since the lowest states are too close to rank with confidence. DFT often gives a metal weak moments that the real one lacks, so this one's may not be real."]}, "run_times": {"relaxation_and_ground_state": ["The learned potential PET-OMat, first guess at the structure, which DFT may not use (6 atoms): 12 s on 4 vCPUs (AMD EPYC).", "r²SCAN single point, 13 runs: from 8 s (6 atoms, 486 k-points, light settings) to 33 s (12 atoms, 256 k-points, spin-polarised, light settings) on 4 vCPUs (AMD EPYC), summing to 3.9 min.", "r²SCAN relaxation (6 atoms, 484 k-points, spin-polarised, 6 steps): 20 s on 4 vCPUs (AMD EPYC).", "r²SCAN single point with band energies (6 atoms, 1,176 k-points, bands at 288 k-points, spin-polarised): 20 s on 16 vCPUs (AMD EPYC).", "Together these used 23 vCPU-minutes."]}}